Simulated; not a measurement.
{"material": "amorphous Ta₅₉La₄₁ oxide", "nominal_atomic_percent": {"La": 13.27, "O": 67.64, "Ta": 19.09}, "how_its_cells_were_made": "The learned potential PET-MAD-S 1.6 cooled 6 melts of about 99 atoms (starting temperature 4400 to 4500 K) at 97 to 99 K/ps, with its pressure corrected to DFT's, to 45% of their starting temperature, and then to 300 K in a few ps. VASP, in r²SCAN+rVV10 without spin, then relaxed each glass's atoms and volume at 0 K. Springs kept the hot anions from pairing. So fast a quench leaves more disorder than a real glass has, and the composition may really crystallise or unmix.", "cell": "Number 3 of 6. One cell's values scatter about the glass's.", "atoms_in_the_cell": {"La": 13, "O": 67, "Ta": 19}, "structure": {"method": "A learned potential's quench, last relaxed in r²SCAN+rVV10 by our DFT code.", "cubic_cell_side_angstrom": 11.302, "positions_angstrom": {"La": [[5.86, 8.53, 10.03], [3.7, 2.63, 4.51], [6.23, 10.41, 2.83], [5.39, 6.05, 2.11], [0.76, 10.26, 2.95], [1.18, 5.8, 2.53], [7.33, 4.23, 10.21], [8.9, 1.73, 6.52], [2.82, 8.12, 7.59], [7.01, 7.47, 5.27], [1.83, 2.62, 0.2], [10.72, 10.12, 8.12], [3.86, 0.4, 8.61]], "O": [[10.71, 4.19, 3.0], [10.26, 6.43, 1.8], [3.62, 9.63, 10.2], [3.55, 6.35, 9.06], [1.66, 10.01, 0.8], [3.1, 4.11, 10.03], [5.49, 4.0, 3.32], [9.0, 8.58, 4.38], [5.01, 1.35, 2.99], [3.43, 5.02, 1.31], [10.1, 1.2, 8.63], [10.82, 3.51, 7.05], [10.5, 8.93, 1.23], [9.28, 5.36, 8.98], [10.9, 7.03, 10.66], [7.31, 5.24, 1.08], [4.49, 3.87, 6.43], [11.21, 1.63, 1.94], [5.02, 9.72, 8.06], [10.08, 1.83, 4.28], [0.0, 8.0, 3.51], [2.44, 9.59, 4.91], [3.06, 6.95, 3.39], [9.29, 7.14, 6.41], [8.79, 0.68, 0.69], [4.45, 7.83, 5.74], [7.08, 5.63, 6.76], [6.25, 9.99, 5.25], [7.52, 1.0, 3.17], [3.67, 9.88, 2.61], [2.06, 3.38, 7.69], [1.12, 5.05, 0.13], [8.05, 8.97, 1.6], [10.65, 10.21, 10.51], [3.54, 0.86, 0.12], [2.12, 10.39, 7.56], [7.82, 9.91, 10.27], [5.36, 4.09, 8.7], [2.61, 5.69, 6.75], [8.4, 3.13, 2.41], [1.37, 3.65, 5.06], [8.49, 10.75, 7.03], [1.19, 8.78, 9.34], [5.49, 10.0, 0.68], [1.52, 0.96, 4.13], [7.08, 6.57, 9.56], [0.42, 0.98, 6.7], [0.57, 8.03, 6.94], [8.2, 6.42, 3.14], [3.32, 0.95, 6.17], [9.6, 4.48, 0.17], [9.47, 8.25, 8.89], [0.21, 6.06, 5.26], [0.59, 5.56, 8.44], [7.11, 8.37, 7.51], [1.68, 1.25, 9.35], [7.04, 2.89, 5.47], [0.08, 3.3, 9.9], [6.17, 2.75, 0.69], [6.03, 0.76, 7.46], [9.73, 10.72, 2.85], [11.24, 9.93, 5.44], [2.01, 7.39, 0.45], [4.71, 6.84, 0.06], [5.6, 8.09, 3.35], [1.98, 3.21, 2.58], [7.72, 3.14, 8.07]], "Ta": [[1.77, 11.23, 5.89], [8.42, 6.97, 8.22], [0.63, 8.61, 11.04], [9.0, 4.93, 1.91], [0.46, 2.69, 3.63], [3.61, 10.39, 0.59], [6.44, 3.88, 6.91], [9.38, 7.98, 2.63], [10.92, 5.24, 10.07], [3.06, 5.9, 11.01], [6.61, 10.34, 7.03], [9.05, 10.18, 0.25], [6.39, 2.58, 2.47], [3.82, 8.45, 4.1], [10.79, 7.97, 5.46], [0.36, 2.17, 8.38], [3.54, 4.56, 8.14], [9.36, 1.19, 2.54], [0.84, 4.86, 6.6]]}}, "density": {"method": "The volume that VASP's r²SCAN+rVV10 gave after the learned potential's quench.", "known_error": "It was 4% from the measured density (root mean square) in 45 oxide glasses and dense films.", "g_per_cm3": 7.26}, "thermal_conductivity": {"method": "Calculated by the harmonic theory of Allen and Feldman, in r²SCAN+rVV10 without spin, by our plane-wave PAW DFT code. That relaxed the cell's atoms again at its volume, to 0.003 eV/Å, and found its force constants by perturbation theory, at 500 eV and Γ. They were interpolated to 4×4×4 wavevectors, with the long-ranged forces of the Born charges. A mode's diffusivity sums its couplings to the others by the heat flux, and we gave that sum's delta function a Gaussian's standard deviation of 1 meV, which is four spacings of the lower half of the modes. The modes have Bose–Einstein statistics, and the structure is frozen at every temperature. Anharmonicity, the long free paths of sound waves, any electrons' heat and a film's interfaces are left out.", "known_error": "It usually reads low, and it failed its check on films. For about 55 bulk oxide glasses at room temperature, it gave a median 0.8 of the measured value, and 0.65 to 1.1 for eight in ten. About a quarter of those were measured as diffusivities, which we multiplied by our own heat capacities. For 19 oxide and nitride films the median was 0.8 too, but that range was 0.5 to 1.6, and it predicted the changes between one laboratory's films no better than assuming none. In–Zn and In–Ga–Zn oxides read 0.45 to 0.75, and no oxide of Hf or Zr could be checked. Other temperatures are nearly unchecked, and the cold values can be much lower still, as Si₃N₄'s was at 100 K.", "cautions": ["Some of these results are doubtful; see the notes after them."], "at_300_k_w_per_m_k": 0.654, "along_x_y_and_z_at_300_k_w_per_m_k": [0.636, 0.665, 0.662], "by_temperature_w_per_m_k": {"100 K": 0.352, "150 K": 0.466, "200 K": 0.55, "250 K": 0.611, "300 K": 0.654, "400 K": 0.709, "500 K": 0.74, "600 K": 0.758}, "notes_on_the_results": {"cautions": ["In this cell, some interpolated modes away from Γ are imaginary, and are left out."]}}, "dielectric_response": {"method": "Perturbation theory in r²SCAN+rVV10 by our DFT code, on a shifted 2×2×2 mesh, with the ions' part from the harmonic modes at Γ. One soft mode can dominate that part in a cell.", "known_error": "These weren't themselves checked against measurements. In 356 oxide cells both constants were a median 2% above those of a method in VASP, whose static constant erred by about 25% against measured oxides. That one was 1.6 to 1.8 times too high for five of nine films with much La or Zr, and only 0.4 to 0.6 of the four highest measured constants, those of Nb₂O₅, SrTa₂O₆, LaLuO₃ and a bismuth borate.", "electronic_dielectric_constant": 4.17, "static_dielectric_constant": 21.0, "mean_born_charges_e": {"La": 4.35, "O": -2.44, "Ta": 5.64}}, "run_times": ["r²SCAN+rVV10 relaxation, perturbation theory with a field and Allen–Feldman sums in our DFT code (99 atoms): 594 s on 16 vCPUs (AMD EPYC)."]}